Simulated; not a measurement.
{"formula": "HfZrAs2Te2", "space_group": "Imm2", "property": "plasma frequency and Fermi velocity", "method": {"name": "r²SCAN", "program": "The DFT code and BoltzTraP2 26.3.1", "known_error": "In our tests on 28 metals, its plasma frequencies missed the measured ones by 13% in the median and were mostly too high, most of all in the magnets Fe and FeSn, at 1.7 and 2.6 times the measured."}, "notes": ["BoltzTraP2 interpolated the bands from 4573 irreducible k-points. The sums over the Fermi surface are at 300 K, without spin–orbit coupling. The plasma frequency is Drude's, unscreened. All electrons are taken to have one mean free path λ, which isn't calculated. Correlations that make electrons heavier are left out."], "caution": "Some of these results are doubtful; see the notes after them.", "values": {"plasma_frequency_eV": 1.24, "rms_fermi_velocity_1e5_m_per_s": 3.37, "resistivity_times_mean_free_path_1e-16_ohm_m2": 118, "lowest_plasma_frequency_eV": 1.02, "highest_plasma_frequency_eV": 1.54, "resistivity_times_mean_free_path_along_best_axis_1e-16_ohm_m2": 84.6, "resistivity_times_mean_free_path_along_worst_axis_1e-16_ohm_m2": 168}, "structure": {"cell": {"a": 3.763, "b": 5.68, "c": 13.36}, "sites": [["Hf", "2a", 0, 0, 0], ["Zr", "2a", 0, 0, 0.2492], ["As", "4d", 0, 0.2817, 0.6236], ["Te", "2b", 0, 0.5, 0.3306], ["Te", "2b", 0, 0.5, 0.9212]], "relaxed_in": "r²SCAN", "starting_structure": "a calculated one from the Open Quantum Materials Database"}, "ground_state": {"method": "r²SCAN", "program": "dft", "energy_above_hull_meV_per_atom": 18, "magnetic_order": "none"}, "notes_on_the_results": {"notes": ["The plasma frequency is 1.54 eV along a, 1.09 along b and 1.02 along c, with a root mean square of 1.24. On their own k-mesh, these sums have 0.12 states per eV and atom at the Fermi level.", "The resistivity times λ is 84.6 × 10⁻¹⁶ Ω m² along a, 131 along b and 168 along c, with a harmonic mean of 118.", "In this method it has few carriers, whose number rests on a slight overlap of the bands, so these figures are only rough.", "The remaining notes are on the crystal's structure and ground state.", "Spin–orbit coupling takes the ground state's density of states at the Fermi level from 0.12 to 0.08 per eV per atom."]}, "run_times": {"this_property": ["r²SCAN single point with band energies (6 atoms, 432 k-points, bands at 93 k-points): 25 s on 4 vCPUs (AMD EPYC).", "r²SCAN single point with band energies, 9 runs (6 atoms, 432 k-points): from 15 s (bands at 249 k-points) to 52 s (bands at 2,287 k-points) on 16 vCPUs (AMD EPYC), summing to 4.1 min.", "BoltzTraP2, band interpolation and Boltzmann transport, 4 runs (6 atoms, 3 bands): from 3 s (93 irreducible k-points) to 14 s (1,737 irreducible k-points) on 4 vCPUs (AMD EPYC), summing to 23 s.", "BoltzTraP2, band interpolation and Boltzmann transport (6 atoms, 3 bands, 4,573 irreducible k-points): 2.0 min on 32 vCPUs (AMD EPYC).", "Together these used 2.2 vCPU-hours."]}}